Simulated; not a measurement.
{"formula": "Cu2HgO4", "space_group": "I4_1/a", "property": "spin–orbit splittings at the band edges", "method": {"name": "r²SCAN with spin–orbit coupling", "program": "dft", "known_error": "In our tests on 11 semiconductors with no atom heavier than tellurium, r²SCAN's split-off energies were typically 5% under the measured ones (in Carrier and Wei, arXiv:cond-mat/0403409), while its gaps are usually too narrow, and its spin splittings have had only one test against measurement (Sakano et al., arXiv:1205.3005)."}, "notes": ["The bands, and so the gap, were made self-consistent with spin–orbit coupling, with no atom moved.", "The crystal has an inversion, which with time reversal keeps every level twofold, so no band's spins are split.", "Coordinates of k are in the reciprocal axes of the conventional cell."], "caution": "The crystal's structure or ground state is in some doubt; see the notes after the results.", "structure": {"origin_choice": 2, "cell": {"a": 5.762, "c": 9.348}, "sites": [["Cu", "8c", 0, 0, 0], ["Hg", "4b", 0, 0.25, 0.625], ["O", "16f", 0.1367, 0.0211, 0.824]], "relaxed_in": "r²SCAN", "starting_structure": "a calculated one, made by putting other elements into a structure from the Materials Project or the Crystallography Open Database and relaxing it with the learned potential PET-OMat"}, "values": {"r²SCAN_gap_without_the_coupling_eV": 0.46, "r²SCAN_gap_with_the_coupling_eV": 0.44, "valence_top_at": "Γ", "conduction_bottom_at": "near k = (0, 0, 0.5)", "valence_spin_splitting_meV": 0, "valence_spin_splitting_coefficient_α_eV_Å": 0, "conduction_spin_splitting_meV": 0, "conduction_spin_splitting_coefficient_α_eV_Å": 0}, "ground_state": {"method": "r²SCAN", "program": "dft", "energy_above_hull_meV_per_atom": 0, "magnetic_order": "none"}, "notes_on_the_results": {"notes": ["Without the coupling, neither edge is a threefold level that lies clear of the other bands, so no split-off energy is given.", "The remaining notes are on the crystal's structure and ground state.", "Learned potentials relaxed some other structures of this formula and put them higher, and DFT didn't calculate them, so one may still be lower.", "In r²SCAN, a gap as narrow as this crystal's is often half the real one, or less."]}, "run_times": {"this_property": ["r²SCAN+SOC single point with band energies (14 atoms, 5×5×5 k-mesh, with a search for the band edges over many further k-points): 12 s on 16 vCPUs (AMD EPYC)."]}}